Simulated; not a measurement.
{"material": "amorphous SiO₂/largely crystalline HfO₂ with an oxide layer of 75% Gd and 25% Be", "family": "dipole layers between amorphous silica and largely crystalline hafnia", "design": {"dopant": "Be", "codopant": "Gd", "share": 75}, "added_cations_1e14_per_cm2": {"Be": 1.81, "Gd": 5.44}, "method": "Learned potentials made this structure. NEP89 quenched the two films, and PET-MAD relaxed them, and then, with every mass set to 25 u, melted the middle of the stack at 5000 K, held it at 3200 K for 4.5 ps, cooled it to 1400 K in 9 ps and then to 100 K, and relaxed it. r²SCAN in VASP at 420 eV (PAW, Γ point, dipole correction) then relaxed it for up to 12 steps, towards 0.12 eV/Å. Atoms tagged 0 stayed where the potentials put them, and those tagged 2 moved as one body. A threshold shift is the vacuum step of a blank, which is the same stack with a layer of HfO₂, less this stack's. The learned potential is poor for open 4f shells, so it melted Y in place of Gd, and only the DFT relaxation tells the two apart. There Gd is trivalent, with its 4f electrons held in the core, so their levels are left out of the gap. Our DFT code has no PAW file of Eu, Gd or Yb with 4f in the core, so VASP calculated these cells. The undoped ones are our DFT code's.", "check_against_measurements": "This method missed its check: for six elements, differences between mean shifts were 0.32 V off, where 0.25 was allowed and predicting no change gives 0.44. That supports a large change's direction, and not its size. The other quantities are unchecked. No measured shift was compared for Be. Measured with Gd alone, in other stacks: about −0.35 V from a cap of unknown dose, though +0.11 V without the gate's silicon overlayer (Caraveo-Frescas et al., Applied Physics Letters, 2012).", "limits": "There is no silicon channel, gate metal or fixed charge, and the layer was put at the interface by hand. The potentials have no explicit long-range electrostatics. PET-MAD's energies favour large dipoles more than r²SCAN's do, so it probably exaggerates differences between layers. The slab's free faces can set its gap. The melt's height is fixed by an assumed volume for each oxide, which the added thickness mostly repeats.", "note": "This is one small glass. Its step scatters from glass to glass by 0.6 to 1.2 V, depending on the layer, so only the mean of many is a prediction. A state's shares are of its weight inside VASP's PAW spheres, and another division would give other shares.", "zero_of_the_shifts": "The blank only adds HfO₂ to HfO₂, which should shift nothing, yet its vacuum step lies 0.26 ± 0.05 V from that of the stack with no layer, for an unknown cause. So the zero of these shifts is unsure by about that much, and those from the blank were mostly more negative than the measured ones.", "threshold_shift_of_all_cells_V": {"mean": -0.339, "standard_error": 0.062, "cells": 125, "mean_from_the_stack_with_no_layer": -0.072}, "r2SCAN": {"vacuum_step_hafnia_less_silica_eV": -1.56, "slab_gap_eV": 4.374, "highest_filled_state_shares": {"Si": 0.0, "O": 0.89, "Hf": 0.06, "Gd": 0.05, "Be": 0.0}, "lowest_empty_state_shares": {"Si": 0.0, "O": 0.14, "Hf": 0.86, "Gd": 0.0, "Be": 0.0}, "threshold_shift_V": -0.045, "largest_force_left_eV_per_angstrom": 0.15, "dopants": {"Be": {"effective_coordination_number": 3.38, "oxygen_bond_angstrom": 1.577, "share_of_its_oxygens_on_Si": 0.43, "share_of_its_oxygens_on_Hf": 0.57}, "Gd": {"effective_coordination_number": 5.58, "oxygen_bond_angstrom": 2.315, "share_of_its_oxygens_on_Si": 0.45, "share_of_its_oxygens_on_Hf": 0.62}}, "Si_O_Si_bridges": 41, "oxygens_on_one_Si": 14, "O_O_bonds": 0}, "structure_from_the_learned_potentials": {"cell_angstrom": [10.5, 10.5, 29.0], "elements": "Si Si O O Si O O Si O Si Si Si O O O O Si Si O O O O Si O O O O O Si O Si O O O O O Si O Si O Si O O O O O O O O O Si O Si Si Si Si O Si O O O O O Si Si O O O O O O Si O Hf O Hf O O O O O O O O O Hf O Hf Hf O O O O O O Hf Hf O Hf Hf O O O O O O Hf Hf O Hf Hf Hf O O Hf O Hf O O Hf O Hf O O Hf Hf O Hf O O O O O O Hf O O O O Hf O Hf O O O O O Gd O Gd O Be O O Gd O Gd O O Gd O Be Gd", "tags": "0110000100011010001011010101101001010110101110000001011100011110110101012221211111212112122112121111211222211121222122222222121122211122112211111111111111111111111", "positions_angstrom": [[4.136, 7.156, 6.412], [7.813, 9.144, 13.161], [10.018, 2.696, 10.307], [8.192, 3.64, 8.73], [0.783, 10.255, 6.064], [3.46, 0.611, 9.096], [5.888, 6.121, 8.63], [5.146, 8.985, 14.261], [10.328, 5.417, 8.009], [1.398, 2.364, 6.557], [1.23, 7.497, 5.983], [9.043, 6.613, 13.824], [8.396, 8.81, 11.691], [1.045, 3.868, 6.133], [2.445, 2.808, 9.994], [9.166, 0.664, 8.929], [3.33, 0.616, 7.488], [4.938, 7.411, 9.027], [3.666, 4.219, 15.734], [4.761, 0.127, 6.949], [8.131, 0.061, 13.89], [8.462, 3.063, 13.903], [5.347, 4.935, 7.608], [3.055, 0.827, 11.764], [4.253, 4.158, 8.518], [6.278, 8.594, 13.16], [7.31, 9.97, 7.165], [1.508, 6.513, 9.887], [9.78, 7.996, 11.317], [4.71, 5.647, 6.293], [8.51, 3.246, 10.254], [0.608, 2.029, 7.938], [0.932, 1.259, 5.428], [1.063, 0.638, 10.138], [3.703, 7.352, 7.971], [3.413, 4.995, 10.938], [5.804, 9.42, 7.233], [4.917, 2.833, 10.571], [7.78, 4.143, 12.92], [8.168, 1.87, 6.783], [10.483, 1.5, 9.326], [9.794, 10.191, 6.66], [1.769, 8.643, 14.784], [7.436, 2.105, 10.682], [2.485, 6.879, 12.459], [0.265, 6.257, 5.54], [1.03, 7.616, 7.612], [5.348, 8.243, 6.165], [2.071, 10.156, 7.082], [5.714, 8.797, 8.737], [7.937, 3.423, 7.157], [8.39, 4.376, 11.419], [8.584, 0.428, 7.407], [2.573, 1.215, 10.297], [3.741, 3.766, 9.986], [2.796, 6.512, 10.921], [6.418, 3.913, 6.98], [10.377, 4.962, 6.446], [2.784, 7.264, 5.555], [4.127, 7.385, 10.431], [9.812, 6.727, 12.412], [9.745, 5.967, 15.127], [6.307, 3.436, 12.7], [0.256, 6.779, 8.777], [6.069, 2.294, 11.504], [9.645, 7.463, 9.748], [2.973, 2.084, 6.859], [0.51, 8.926, 11.635], [0.846, 8.879, 5.213], [1.815, 9.122, 18.033], [8.918, 4.305, 6.202], [4.901, 4.35, 16.77], [3.573, 0.257, 23.723], [10.193, 7.255, 22.26], [6.059, 2.006, 21.96], [8.724, 5.571, 19.698], [6.056, 5.505, 21.967], [10.001, 7.205, 20.13], [7.172, 9.294, 18.348], [7.499, 1.372, 16.298], [1.821, 5.053, 18.658], [2.273, 7.311, 19.782], [0.808, 9.004, 21.967], [1.293, 2.166, 18.572], [0.805, 5.506, 21.973], [0.922, 7.196, 18.294], [4.393, 3.861, 20.137], [2.28, 2.006, 23.352], [2.718, 2.147, 15.365], [8.821, 3.754, 23.728], [8.782, 2.011, 21.764], [10.009, 0.469, 16.752], [7.704, 1.919, 19.299], [3.535, 2.013, 21.768], [7.451, 7.164, 19.731], [10.192, 3.755, 22.257], [7.161, 2.748, 17.699], [5.908, 9.922, 15.351], [8.224, 5.4, 16.459], [8.67, 8.873, 19.636], [6.058, 9.004, 21.964], [1.072, 3.308, 16.043], [7.445, 4.774, 18.395], [3.533, 9.003, 21.771], [3.571, 3.755, 23.726], [8.779, 5.504, 21.771], [2.279, 5.504, 23.356], [3.384, 9.12, 19.683], [4.811, 7.243, 20.059], [6.021, 7.532, 18.283], [2.278, 9.004, 23.355], [0.606, 0.234, 18.457], [8.821, 0.258, 23.718], [8.82, 7.255, 23.73], [7.528, 9.004, 23.352], [7.284, 7.12, 16.732], [10.196, 0.256, 22.251], [6.38, 3.754, 23.777], [3.53, 5.504, 21.77], [7.53, 2.006, 23.348], [3.57, 7.254, 23.725], [4.946, 0.256, 22.253], [6.382, 0.257, 23.778], [1.13, 3.754, 23.784], [3.559, 5.61, 19.614], [7.528, 5.504, 23.355], [2.124, 7.019, 16.72], [0.46, 3.795, 17.874], [1.133, 0.256, 23.778], [1.13, 7.257, 23.787], [6.38, 7.256, 23.78], [9.843, 5.743, 17.919], [4.74, 0.15, 20.116], [9.826, 0.124, 20.015], [4.942, 3.755, 22.252], [8.782, 9.001, 21.769], [1.287, 1.318, 14.227], [9.838, 8.675, 18.028], [0.808, 2.007, 21.964], [4.942, 7.253, 22.254], [2.169, 0.188, 19.86], [2.984, 9.035, 16.357], [4.769, 5.651, 17.822], [9.692, 3.686, 20.001], [5.732, 0.947, 12.291], [7.731, 5.61, 13.643], [4.404, 8.704, 17.888], [6.428, 1.572, 14.418], [2.895, 0.58, 16.557], [2.52, 6.543, 14.587], [8.575, 8.128, 14.266], [4.231, 0.772, 12.847], [5.041, 2.911, 17.626], [4.331, 7.802, 15.069], [8.102, 9.641, 16.355], [9.068, 3.445, 16.898], [3.58, 1.89, 19.492], [4.218, 1.839, 14.123], [6.428, 4.32, 16.062], [9.872, 1.995, 15.225], [3.965, 9.822, 13.52], [8.772, 2.353, 20.227], [1.749, 9.899, 13.022]]}, "structure_after_r2SCAN": {"cell_angstrom": [10.5, 10.5, 29.0], "elements": "Si Si O O Si O O Si O Si Si Si O O O O Si Si O O O O Si O O O O O Si O Si O O O O O Si O Si O Si O O O O O O O O O Si O Si Si Si Si O Si O O O O O Si Si O O O O O O Si O Hf O Hf O O O O O O O O O Hf O Hf Hf O O O O O O Hf Hf O Hf Hf O O O O O O Hf Hf O Hf Hf Hf O O Hf O Hf O O Hf O Hf O O Hf Hf O Hf O O O O O O Hf O O O O Hf O Hf O O O O O Gd O Gd O Be O O Gd O Gd O O Gd O Be Gd", "tags": "0110000100011010001011010101101001010110101110000001011100011110110101012221211111212112122112121111211222211121222122222222121122211122112211111111111111111111111", "positions_angstrom": [[4.136, 7.156, 6.412], [7.789, 9.074, 13.076], [10.008, 2.688, 10.318], [8.192, 3.64, 8.73], [0.783, 10.255, 6.064], [3.46, 0.611, 9.096], [5.888, 6.121, 8.63], [5.157, 8.809, 14.197], [10.328, 5.417, 8.009], [1.398, 2.364, 6.557], [1.23, 7.497, 5.983], [9.025, 6.539, 13.755], [8.334, 8.749, 11.6], [1.045, 3.868, 6.133], [2.444, 2.787, 10.031], [9.166, 0.664, 8.929], [3.33, 0.616, 7.488], [4.938, 7.411, 9.027], [3.62, 4.102, 15.506], [4.761, 0.127, 6.949], [8.11, -0.004, 13.783], [8.426, 3.045, 13.893], [5.347, 4.935, 7.608], [3.042, 0.715, 11.742], [4.253, 4.158, 8.518], [6.286, 8.446, 13.089], [7.31, 9.97, 7.165], [1.495, 6.511, 9.878], [9.7, 7.93, 11.224], [4.71, 5.647, 6.293], [8.494, 3.224, 10.249], [0.608, 2.029, 7.938], [0.932, 1.259, 5.428], [1.053, 0.618, 10.12], [3.703, 7.352, 7.971], [3.384, 4.994, 10.94], [5.804, 9.42, 7.233], [4.912, 2.829, 10.554], [7.718, 4.094, 12.903], [8.168, 1.87, 6.783], [10.481, 1.498, 9.326], [9.794, 10.191, 6.66], [1.768, 8.408, 14.74], [7.427, 2.07, 10.666], [2.455, 6.968, 12.413], [0.265, 6.257, 5.54], [1.03, 7.616, 7.612], [5.348, 8.243, 6.165], [2.071, 10.156, 7.082], [5.714, 8.797, 8.737], [7.937, 3.423, 7.157], [8.332, 4.351, 11.413], [8.584, 0.428, 7.407], [2.562, 1.182, 10.302], [3.731, 3.759, 9.985], [2.783, 6.522, 10.9], [6.418, 3.913, 6.98], [10.377, 4.962, 6.446], [2.784, 7.264, 5.555], [4.124, 7.378, 10.425], [9.743, 6.662, 12.321], [9.752, 5.842, 15.013], [6.26, 3.367, 12.682], [0.256, 6.779, 8.777], [6.045, 2.229, 11.47], [9.567, 7.394, 9.675], [2.973, 2.084, 6.859], [0.436, 8.861, 11.46], [0.846, 8.879, 5.213], [1.764, 8.818, 17.879], [8.918, 4.305, 6.202], [4.857, 4.127, 16.551], [3.506, -0.058, 23.534], [10.126, 6.94, 22.07], [5.992, 1.691, 21.77], [8.672, 5.288, 19.517], [5.99, 5.19, 21.778], [9.955, 6.895, 19.958], [7.115, 8.989, 18.239], [7.504, 1.148, 16.227], [1.777, 4.731, 18.514], [2.234, 6.998, 19.603], [0.741, 8.688, 21.778], [1.214, 1.863, 18.447], [0.739, 5.191, 21.784], [0.882, 6.898, 18.126], [4.371, 3.567, 19.95], [2.213, 1.691, 23.162], [2.645, 1.886, 15.297], [8.755, 3.439, 23.539], [8.716, 1.696, 21.575], [9.997, 0.217, 16.633], [7.605, 1.671, 19.154], [3.468, 1.698, 21.578], [7.413, 6.861, 19.571], [10.126, 3.44, 22.067], [7.1, 2.533, 17.572], [5.905, 9.735, 15.298], [8.205, 5.132, 16.244], [8.627, 8.562, 19.481], [5.991, 8.689, 21.775], [1.041, 3.047, 15.947], [7.391, 4.526, 18.208], [3.467, 8.688, 21.582], [3.504, 3.44, 23.537], [8.713, 5.189, 21.582], [2.212, 5.189, 23.167], [3.325, 8.805, 19.52], [4.765, 6.924, 19.892], [5.991, 7.231, 18.139], [2.212, 8.689, 23.166], [0.565, -0.074, 18.323], [8.755, -0.057, 23.529], [8.753, 6.94, 23.54], [7.461, 8.689, 23.163], [7.257, 6.82, 16.594], [10.129, -0.059, 22.062], [6.314, 3.439, 23.588], [3.463, 5.189, 21.58], [7.463, 1.691, 23.159], [3.503, 6.939, 23.535], [4.879, -0.059, 22.064], [6.316, -0.058, 23.588], [1.063, 3.439, 23.594], [3.516, 5.304, 19.434], [7.461, 5.189, 23.165], [2.126, 6.72, 16.6], [0.382, 3.5, 17.769], [1.066, -0.059, 23.588], [1.063, 6.942, 23.598], [6.313, 6.941, 23.591], [9.805, 5.461, 17.758], [4.67, -0.172, 19.94], [9.754, -0.174, 19.849], [4.875, 3.44, 22.063], [8.715, 8.686, 21.58], [1.295, 1.035, 14.152], [9.796, 8.389, 17.884], [0.741, 1.692, 21.775], [4.876, 6.938, 22.064], [2.095, -0.145, 19.719], [2.962, 8.797, 16.251], [4.735, 5.382, 17.647], [9.633, 3.384, 19.815], [5.702, 0.867, 12.227], [7.675, 5.558, 13.648], [4.37, 8.394, 17.751], [6.363, 1.488, 14.397], [2.872, 0.34, 16.518], [2.593, 6.215, 14.524], [8.58, 8.064, 14.187], [4.209, 0.641, 12.801], [4.958, 2.659, 17.358], [4.348, 7.593, 14.962], [8.092, 9.407, 16.262], [9.014, 3.202, 16.77], [3.507, 1.584, 19.269], [4.16, 1.68, 14.081], [6.387, 4.052, 15.855], [9.817, 1.727, 15.056], [4.001, 9.67, 13.465], [8.705, 2.048, 20.057], [1.794, 9.577, 12.909]]}, "run_times": ["melt and quench of 2 cells with the learned potential PET-MAD, 64 runs (163 atoms): 2,070 to 7,181 s each on 4 vCPUs (AMD EPYC, Intel Xeon).", "r²SCAN relaxation in VASP, 127 runs (163 atoms): 736 to 7,932 s each on 16 vCPUs (AMD EPYC, Intel Xeon).", "HSE06 single point in VASP, 4 runs (163 atoms): 1,262 to 3,246 s each on 16 vCPUs (AMD EPYC)."]}